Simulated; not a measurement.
{"formula": "Na2SnO3", "space_group": "C2/c", "property": "Seebeck coefficient against doping and temperature", "of": {"carriers": "electrons"}, "method": {"name": "Boltzmann equation at a constant relaxation time, on r²SCAN's bands with spin–orbit coupling", "program": "The DFT code and BoltzTraP2 26.3.1", "known_error": "In our only tests with gaps over 1 eV in r²SCAN, on three oxides and TiCoSb, whose gaps reach 2.2 eV, it fell short of all 14 measured coefficients, typically by a third. Our checks add no k-points between the lines that a note describes, so a value can occasionally be off by several times what they show, above all where many bands cross near an edge, as in a supercell."}, "notes": ["Each mass is that of one parabolic band with as many electrons and the same conductivity or Seebeck coefficient.", "The values without an axis are for grains of all orientations side by side. In so low a symmetry the axes are the conductivity's principal ones, which are found anew at each doping and temperature.", "While one sign of carrier conducts, the coefficient depends on how the relaxation time changes with energy, and not on its length. The second set of values has scattering in proportion to the density of states, which in doped crystals missed measurements by more, nearly always falling short, and sometimes had the wrong sign.", "The highest power factor is sought among the dopings of 10¹⁷ to 10²¹ per cm³ that give the coefficient the carriers' own sign, and leave the Fermi level within 0.5 eV of the gap.", "Doping only moves the Fermi level in the static crystal's bands, which is crude at 10²¹ per cm³. Phonon drag and polarons are left out, and whether the crystal can be so doped or so heated isn't calculated.", "The remaining notes are on the crystal's structure and ground state.", "The gap in r²SCAN is typically 20 to 30% too narrow, by our tests."], "caution": "Some of these results are doubtful; see the notes after them.", "structure": {"cell": {"a": 5.53, "b": 9.587, "c": 11.031, "beta": 99.8}, "sites": [["Na", "4c", 0.25, 0.25, 0], ["Na", "4e", 0, 0.5853, 0.25], ["Na", "8f", 0.2369, 0.4212, 0.4998], ["Sn", "4e", 0, 0.2511, 0.25], ["Sn", "4e", 0, 0.9184, 0.25], ["O", "8f", 0.0954, 0.0847, 0.1438], ["O", "8f", 0.1472, 0.4009, 0.1431], ["O", "8f", 0.1488, 0.2304, 0.6444]], "relaxed_in": "r²SCAN", "starting_structure": "a calculated one from the Materials Cloud three-dimensional crystals database, as copied in the data set Massive Atomic Diversity"}, "values": {"net_doping_per_cm3": [1e+18, 1e+19, 1e+20, 1e+21], "seebeck_coefficient_microvolt_per_K": {"300 K": [-359, -173, -50, null], "600 K": [-449, -256, -95, null], "900 K": [-503, -307, -132, null]}, "seebeck_coefficient_with_scattering_by_density_of_states_microvolt_per_K": {"300 K": [-314, -134, -30, null], "600 K": [-401, -210, -61, null], "900 K": [-452, -258, -90, null]}, "seebeck_coefficient_by_axis_microvolt_per_K": {"best conducting": {"300 K": [-359, -173, -50, null], "600 K": [-449, -256, -95, null], "900 K": [-503, -308, -133, null]}, "second": {"300 K": [-359, -173, -50, null], "600 K": [-449, -256, -95, null], "900 K": [-504, -308, -133, null]}, "third": {"300 K": [-359, -173, -50, null], "600 K": [-449, -255, -94, null], "900 K": [-502, -306, -130, null]}}, "conductivity_over_relaxation_time_1e18_per_ohm_m_s": {"300 K": [0.079, 0.78, 7.3, null], "600 K": [0.076, 0.76, 7.1, null], "900 K": [0.074, 0.73, 7.0, null]}, "conductivity_over_relaxation_time_by_axis_1e18_per_ohm_m_s": {"best conducting": {"300 K": [0.084, 0.83, 7.7, null], "600 K": [0.081, 0.81, 7.6, null], "900 K": [0.079, 0.78, 7.5, null]}, "second": {"300 K": [0.084, 0.83, 7.7, null], "600 K": [0.081, 0.8, 7.6, null], "900 K": [0.078, 0.78, 7.4, null]}, "third": {"300 K": [0.07, 0.69, 6.3, null], "600 K": [0.067, 0.67, 6.2, null], "900 K": [0.065, 0.64, 6.1, null]}}, "fermi_level_above_the_conduction_band_bottom_eV": {"300 K": [-0.04, 0.03, 0.21, null], "600 K": [-0.14, -0.01, 0.2, null], "900 K": [-0.26, -0.07, 0.18, null]}, "conductivity_mass_in_electron_masses": {"300 K": [0.36, 0.36, 0.39, null], "600 K": [0.37, 0.37, 0.39, null], "900 K": [0.38, 0.38, 0.4, null]}, "seebeck_mass_in_electron_masses": {"300 K": [0.35, 0.35, 0.36, null], "600 K": [0.35, 0.36, 0.36, null], "900 K": [0.36, 0.36, 0.37, null]}, "highest_power_factor_over_relaxation_time_1e10_W_per_m_K2_s": {"300 K": 2.5, "600 K": 6.8, "900 K": 12}, "doping_at_that_power_factor_per_cm3": {"300 K": 2e+19, "600 K": 5e+19, "900 K": 9e+19}, "seebeck_coefficient_at_that_power_factor_microvolt_per_K": {"300 K": -133, "600 K": -133, "900 K": -137}, "gap_of_these_bands_eV": 3.43}, "ground_state": {"method": "r²SCAN", "program": "dft", "energy_above_hull_meV_per_atom": 0, "magnetic_order": "none"}, "notes_on_the_results": {"notes": ["The bands have a gap of 3.43 eV, against a gap of 3.42 eV without spin–orbit coupling.", "Within 0.3 eV of their bottom, the conduction bands have minima at Γ (one valley).", "The sums count the calculated bands' states within 1.2 eV of the band edges, with BoltzTraP2's limit on the Fermi function's argument (fd._FD_XMAX) set to 60. For the second set, our script finds the mean squared velocity at each energy in bins of 0.005 meV, on up to eight randomly shifted k-meshes.", "BoltzTraP2 interpolated the bands from 502 k-points that symmetry leaves distinct, and misses further points near the edges by about 2 meV. The crystal's lattice planes lie up to 10.9 Å apart, so each k-point near a band edge was put on a line of 12 across the zone, at right angles to those planes. As a check, the sums were repeated with lines of half as many, and with a Fourier series that is smoother from one line to the next, each time with other random shifts. That changes the given tables of Seebeck coefficients and conductivities by 5% or less, with a coefficient's size taken as at least 86 μV/K and at most 500.", "A null Seebeck coefficient at one doping is where the Fermi level would lie over 0.5 eV beyond the gap, which wasn't calculated."]}, "run_times": {"this_property": ["r²SCAN+SOC single point with band energies, 3 runs (24 atoms, 32 k-points): from 23 s (bands at 44 k-points) to 91 s (bands at 134 k-points) on 16 vCPUs, summing to 2.6 min.", "r²SCAN+SOC single point with band energies, 2 runs (24 atoms, 32 k-points, bands at 164 k-points): 3.3 to 3.4 min each on 16 vCPUs (Intel Xeon).", "BoltzTraP2, band interpolation and Boltzmann transport, 3 runs (24 atoms, 22 bands): from 25 s (316 irreducible k-points) to 38 s (502 irreducible k-points) on 4 vCPUs (AMD EPYC), summing to 89 s.", "BoltzTraP2, band interpolation and search for valleys (24 atoms, 22 bands, 180 irreducible k-points): 5 s on 4 vCPUs (AMD EPYC).", "Together these used 2.6 vCPU-hours."]}}